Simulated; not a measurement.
{"formula": "HfTi2B6", "space_group": "P6/mmm", "property": "electric field gradients and quadrupole couplings", "method": {"name": "r²SCAN", "program": "dft", "known_error": "In our tests on 74 crystals, 83 quadrupole couplings of various elements lay typically 10% from the measured ones, and within 25% four times in five, though small ones can be far off."}, "notes": ["The gradients are for atoms at rest. Vzz is the tensor's principal value of largest size. A coupling is the size of eQVzz/h, for the isotope's tabulated quadrupole moment Q (Stone, IAEA, INDC(NDS)-0833, 2021).", "Spin–orbit coupling is left out, which can move the gradients at and beside Hf. In our tests it moved some heavy elements' by next to nothing, and Bi's in Bi₂Se₃ by over half."], "caution": "Some of these results are doubtful; see the notes after them.", "structure": {"cell": {"a": 5.307, "c": 3.326}, "sites": [["Hf", "1a", 0, 0, 0], ["Ti", "2c", "1/3", "2/3", 0], ["B", "6k", 0.3371, 0, 0.5]], "relaxed_in": "r²SCAN", "starting_structure": "a calculated one from the Alexandria database"}, "values": {"sites": {"Hf": {"Vzz_1e21_V_per_m2": 7.79, "asymmetry": 0.0, "isotope": "177Hf", "quadrupole_coupling_size_MHz": 635, "highest_NQR_line_MHz": 136}, "Ti": {"Vzz_1e21_V_per_m2": 2.44, "asymmetry": 0.0, "isotope": "49Ti", "quadrupole_coupling_size_MHz": 14.6, "highest_NQR_line_MHz": 3.12}, "B": {"Vzz_1e21_V_per_m2": -0.32, "asymmetry": 0.54, "Vzz_axis": "at right angles to c (towards a neighbouring B)", "isotope": "11B", "quadrupole_coupling_size_MHz": 0.312, "highest_NQR_line_MHz": 0.164}}}, "ground_state": {"method": "r²SCAN", "program": "dft", "energy_above_hull_meV_per_atom": 23, "magnetic_order": "none"}, "notes_on_the_results": {"notes": ["By Löwdin's projections, B's p orbital along the axis of Vzz holds 0.88 electrons, and the two across it 0.89 each on average. These counts move charge from anions to cations, so they compare only between sites with like neighbours, and to about 0.03 electron. In our tests an imbalance of under 0.2 electron followed the gradient poorly.", "At Hf and Ti, a coarser mesh of k-points may change the gradient by up to a quarter, or by 0.04 × 10²¹ V/m² where it is small."]}, "run_times": {"this_property": ["r²SCAN single point with electric field gradients (9 atoms, 6,400 k-points): 10 s on 16 vCPUs (AMD EPYC).", "r²SCAN single point with electric field gradients (9 atoms, 2,736 k-points): 17 s on 4 vCPUs (AMD EPYC).", "r²SCAN single point (9 atoms, 1,500 k-points): 14 s on 4 vCPUs (AMD EPYC).", "Together these used 4.7 vCPU-minutes."]}}